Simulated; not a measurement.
{"formula": "SrCrO4", "space_group": "P2_1/c", "property": "quasiparticle band gap", "method": {"name": "G₀W₀ from r²SCAN with the DFT code's correction for the incomplete basis, without phonons or spin–orbit coupling, but for the values that name the coupling", "program": "The DFT code, with the basis correction from", "known_error": "In our tests on 28 compounds of Ti, V or Cr, G₀W₀ from r²SCAN with the basis correction and the self-energy's diagonal alone missed 9 measured band gaps by 0.3 eV on average (by 6% in the median) and by 0.9 at worst, and was too wide in 7 and too narrow in 2. It lay from 0.27 eV below to 2.61 eV above the 19 measured optical gaps, which excitons can lower, and differed from them by 32% in the median. Spin–orbit coupling was included in 24 of those tests."}, "notes": ["For the gap with spin–orbit coupling, each band edge is moved as the coupling moves it in r²SCAN.", "Excitons absorb light below this gap: by some tens of meV in a covalent semiconductor, by up to several tenths of an eV in an oxide, and by 1 to 4 eV where molecular ions or separate groups, such as NO₂⁻ or VO₄³⁻, hold them.", "Coordinates of k are in the reciprocal axes of the conventional cell."], "caution": "Some of these results are doubtful; see the notes after them.", "values": {"band_gap_eV": 5.06, "gap_type": "indirect, but nearly direct", "valence_top_at": "zone-boundary point k = (0.5, 0, 0)", "conduction_bottom_at": "Γ", "least_direct_gap_eV": 5.1, "least_direct_gap_at": "zone-boundary point k = (0.5, 0, 0)", "numerical_error_eV": 0.25, "quasiparticle_weight_at_valence_top": 0.74, "quasiparticle_weight_at_conduction_bottom": 0.75, "gap_between_the_same_states_in_r²SCAN_eV": 3.14, "gap_between_the_same_states_with_bare_exchange_eV": 14.6, "band_gap_with_spin_orbit_eV": 5.06, "least_direct_gap_with_spin_orbit_eV": 5.1}, "measured": ["Measured: band gap 2.44 eV.", "Measured: band gap 2.44 eV (powder, UV-visible diffuse reflectance)."], "structure": {"cell": {"a": 6.734, "b": 7.392, "c": 8.595, "beta": 126.57}, "sites": [["Sr", "4e", 0.1709, 0.1578, 0.2731], ["Cr", "4e", 0.3119, 0.6652, 0.1971], ["O", "4e", 0.1199, 0.6618, 0.6197], ["O", "4e", 0.2003, 0.5046, 0.2568], ["O", "4e", 0.33, 0.6019, 0.0238], ["O", "4e", 0.4071, 0.2202, 0.1217]], "relaxed_in": "r²SCAN", "starting_structure": "a measured one from the Crystallography Open Database"}, "ground_state": {"method": "r²SCAN", "program": "dft", "energy_above_hull_meV_per_atom": 0, "band_gap_eV": 3.12, "magnetic_order": "none"}, "notes_on_the_results": {"notes": ["Other k-points, in another valley or along a flat band, lie so near an edge in energy that whether the gap is direct is too close to tell. Taken at face value, the valence band is 0.04 eV lower at Γ than at the zone-boundary point k = (0.5, 0, 0), and the conduction band is about as high at a point near k = (0.1, 0.17, 0.13) as at Γ.", "In r²SCAN the conduction-band bottom is at a point near k = (0.1, 0.17, 0.13), where G₀W₀'s band is too near its own bottom to tell which is lower.", "On 20 k-points, with the screening and the empty bands cut off at 100 eV, G₀W₀'s gap is an unconverged 5.53 eV between the final edge states. Extrapolating the mesh, from 8 and 20 points, changes that by 0.00 eV. The DFT code's own correction for the incomplete basis, taken from two further runs on that finer mesh, one without it and one with it and with the program's own choice of bands and screening cutoff, changes it by −0.48 eV. An edge lies between the mesh's points, where the correction is interpolated. The numerical error is about ±0.25 eV, mostly from the basis. The basis's share of that error isn't measured for this crystal, but is taken as 40% of the correction, and at least 0.25 eV.", "The compact d levels of Cr converge very slowly with the basis in GW, so where they form a band edge, the gap rests on the DFT code's correction for that basis, and may be off by a few tenths of an eV. Its accuracy isn't established for Cr, where the error may be larger.", "Spin–orbit coupling changes r²SCAN's gap by under 0.02 eV.", "As is usual, this G₀W₀ takes only the self-energy's diagonal, and linearises the quasiparticle equation. The weights Z are from the runs without the basis correction.", "The DFT code gives the quasiparticle levels and their correction for the basis, and our own scripts extrapolate them in k-points and interpolate them onto a denser mesh of k-points."]}, "run_times": {"this_property": ["G₀W₀@r²SCAN quasiparticle energies with their ground state (24 atoms, 8 k-points, 876 bands, 100 eV screening cutoff): 41 s on 4 vCPUs (AMD EPYC).", "G₀W₀@r²SCAN quasiparticle energies with their ground state (24 atoms, 20 k-points, 876 bands, 100 eV screening cutoff): 44 s on 16 vCPUs (AMD EPYC).", "r²SCAN single point with band energies, 2 runs (24 atoms, 36 k-points): 8 s (bands at 3 k-points) and 19 s (bands at 6 k-points) on 4 vCPUs (Intel Xeon).", "G₀W₀@r²SCAN quasiparticle energies without the basis correction, with their ground state (24 atoms, 20 k-points, 876 bands, 100 eV screening cutoff): 1.8 min on 4 vCPUs (Intel Xeon).", "G₀W₀@r²SCAN quasiparticle energies with the basis correction, with their ground state (24 atoms, 20 k-points, 574 bands, 101 eV screening cutoff): 2.1 min on 4 vCPUs (Intel Xeon).", "r²SCAN+SOC single point with band energies (24 atoms, 36 k-points, with a search for the band edges over many further k-points): 24 s on 16 vCPUs (AMD EPYC).", "Together these used 38 vCPU-minutes."]}}